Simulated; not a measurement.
{"formula": "Sc2Rh3Ir3", "space_group": "Pmmm", "property": "Mössbauer parameters", "of": {"nucleus": "193Ir"}, "method": {"name": "r²SCAN", "program": "dft", "known_error": "These runs use's own PAW data, which differ from the ground state's."}, "notes": ["Spin–orbit coupling is left out, which can move the gradients at and beside Ir. In our tests it moved some heavy elements' by next to nothing, and Bi's in Bi₂Se₃ by over half."], "structure": {"cell": {"a": 3.9, "b": 3.937, "c": 7.771}, "sites": [["Sc", "2q", 0, 0, 0.2487], ["Rh", "1b", 0.5, 0, 0], ["Rh", "1d", 0.5, 0, 0.5], ["Rh", "1e", 0, 0.5, 0], ["Ir", "1g", 0, 0.5, 0.5], ["Ir", "2t", 0.5, 0.5, 0.2509]], "relaxed_in": "r²SCAN", "starting_structure": "a calculated one from the Alexandria database"}, "values": {"sites": {"Ir1": {"isomer_shift_mm_per_s": 0.88, "quadrupole_splitting_mm_per_s": -1.66, "Vzz_1e21_V_per_m2": -10.7, "asymmetry": 0.2, "Vzz_axis": "along a"}, "Ir2": {"isomer_shift_mm_per_s": 0.96, "quadrupole_splitting_mm_per_s": -1.76, "Vzz_1e21_V_per_m2": -11.4, "asymmetry": 0.09, "Vzz_axis": "along c"}}, "mean_isomer_shift_mm_per_s": 0.93}, "ground_state": {"method": "r²SCAN", "program": "dft", "energy_above_hull_meV_per_atom": 6, "magnetic_order": "none"}, "notes_on_the_results": {"notes": ["The parameters are for atoms at rest. Velocities are for the γ ray of 73 keV. The splitting has the sign of eQVzz, for the ground level's tabulated quadrupole moment Q of +751 mb (Stone, IAEA, INDC(NDS)-0833, 2021). A site's number counts its element's sites in the structure's order.", "By Löwdin's projections in the DFT code, Ir1's d orbitals hold 7.98 electrons, and dxy + dx²−y² − (dxz + dyz)/2 − dz² is +0.13, with z along the axis of Vzz; Ir2's d orbitals hold 8.00 electrons, and dxy + dx²−y² − (dxz + dyz)/2 − dz² is +0.13, with z along the axis of Vzz. These counts move charge from anions to cations, so they compare only between sites with like neighbours, and to about 0.03 electron. A positive imbalance makes Vzz more positive, but uneven p orbitals, which aren't counted, often outweigh it.", "The isomer shift is against Ir metal, from the density at the nucleus by a straight line that is fitted to the measured shifts of 7 sites. So few sites make the known error itself unsure, and five of them are complex ions, which we calculated in salts of our own choice."]}, "run_times": {"this_property": ["r²SCAN single point with electric field gradients (8 atoms, 3,328 k-points): 3.3 min on 4 vCPUs (Intel Xeon).", "r²SCAN single point with electric field gradients on a coarser k-mesh as a check (8 atoms, 1,568 k-points): 84 s on 4 vCPUs (Intel Xeon).", "r²SCAN single point (8 atoms, 800 k-points): 55 s on 4 vCPUs (Intel Xeon).", "Together these used 23 vCPU-minutes."]}}